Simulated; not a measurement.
{"formula": "Zr2GaN", "space_group": "P6_3/mmc", "property": "plasma frequency and Fermi velocity", "method": {"name": "r²SCAN", "program": "The DFT code and BoltzTraP2 26.3.1", "known_error": "In our tests on 28 metals, its plasma frequencies missed the measured ones by 13% in the median and were mostly too high, most of all in the magnets Fe and FeSn, at 1.7 and 2.6 times the measured."}, "notes": ["BoltzTraP2 interpolated the bands from 15428 irreducible k-points. The sums over the Fermi surface are at 300 K, without spin–orbit coupling. The plasma frequency is Drude's, unscreened. All electrons are taken to have one mean free path λ, which isn't calculated. Correlations that make electrons heavier are left out."], "structure": {"cell": {"a": 3.263, "c": 13.978}, "sites": [["Zr", "4f", "1/3", "2/3", 0.5906], ["Ga", "2c", "1/3", "2/3", 0.25], ["N", "2a", 0, 0, 0]], "relaxed_in": "r²SCAN", "starting_structure": "a calculated one, made by putting other elements into a structure from the Materials Project or the Crystallography Open Database and relaxing it with the learned potential PET-OMat"}, "values": {"plasma_frequency_eV": 3.93, "rms_fermi_velocity_1e5_m_per_s": 5.36, "resistivity_times_mean_free_path_1e-16_ohm_m2": 18.0, "lowest_plasma_frequency_eV": 3.42, "highest_plasma_frequency_eV": 4.16, "resistivity_times_mean_free_path_along_best_axis_1e-16_ohm_m2": 17.2, "resistivity_times_mean_free_path_along_worst_axis_1e-16_ohm_m2": 19.9}, "ground_state": {"method": "r²SCAN", "program": "dft", "energy_above_hull_meV_per_atom": 69, "magnetic_order": "none"}, "notes_on_the_results": {"notes": ["The plasma frequency is 4.16 eV in the ab plane and 3.42 along c, with a root mean square of 3.93. On their own k-mesh, these sums have 0.33 states per eV and atom at the Fermi level.", "The resistivity times λ is 17.2 × 10⁻¹⁶ Ω m² in the ab plane and 19.9 along c, with a harmonic mean of 18.0."]}, "run_times": {"this_property": ["r²SCAN single point with band energies, 2 runs (8 atoms, 432 k-points): 15 s (bands at 72 k-points) and 18 s (bands at 132 k-points) on 4 vCPUs (AMD EPYC).", "r²SCAN single point with band energies, 19 runs (8 atoms, 432 k-points): from 10 s (bands at 320 k-points) to 34 s (bands at 2,204 k-points) on 16 vCPUs (AMD EPYC), summing to 6.7 min.", "BoltzTraP2, band interpolation and Boltzmann transport, 5 runs (8 atoms, 7 bands): from 4 s (132 irreducible k-points) to 33 s (2,030 irreducible k-points) on 4 vCPUs (Intel Xeon), summing to 59 s.", "BoltzTraP2, band interpolation and Boltzmann transport, 2 runs (8 atoms, 7 bands): 4.0 min (5,600 irreducible k-points) and 34 min (15,428 irreducible k-points) on 32 vCPUs (AMD EPYC).", "Together these used 22 vCPU-hours."]}}